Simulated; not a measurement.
{"formula": "Ti3Pd4Sb4", "space_group": "I-42m", "property": "effective masses", "method": {"name": "r²SCAN without spin–orbit coupling or phonons, as the bare bands' conductivity masses, averaged over each edge's carriers at 300 K", "program": "The DFT code and BoltzTraP2 26.3.1", "known_error": "In our tests against HSE06 with spin–orbit coupling, r²SCAN's mean masses were 8% off for the electrons of 12 semiconductors and 13% off for the holes of nine, which were mostly too light."}, "notes": ["A carrier's mass is the harmonic mean over directions.", "The distance to the next band is the least at one k-point, among the states within 0.1 eV of the edge.", "Spin–orbit coupling on its heavy atoms can change the masses markedly.", "Coordinates of k are in the reciprocal axes of the conventional cell."], "caution": "The crystal's structure or ground state is in some doubt; see the notes after the results.", "structure": {"cell": {"a": 6.179, "c": 12.173}, "sites": [["Ti", "2a", 0, 0, 0], ["Ti", "4d", 0, 0.5, 0.25], ["Pd", "8i", 0.2358, 0.2358, 0.1293], ["Sb", "4c", 0, 0.5, 0], ["Sb", "4e", 0, 0, 0.2635]], "relaxed_in": "r²SCAN", "starting_structure": "a calculated one from the Open Quantum Materials Database"}, "values": {"electron_mass_mₑ": 1.6, "electron_masses_by_direction_mₑ": {"in the ab plane": 2.1, "along c": 1.1}, "electron_density_of_states_mass_mₑ": 3.6, "effective_density_of_conduction_states_at_300_K_per_cm3": 1.7e+20, "conduction_bottom_at": "zone-boundary point k = (0, 0, 1)", "distance_to_the_next_conduction_band_eV": 0.0, "hole_mass_mₑ": 0.94, "hole_masses_by_direction_mₑ": {"in the ab plane": 0.66, "along c": 5.7}, "hole_density_of_states_mass_mₑ": 2.8, "effective_density_of_valence_states_at_300_K_per_cm3": 1.2e+20, "valence_top_at": "zone-boundary point k = (0.5, 0.5, 0)", "distance_to_the_next_valence_band_eV": 0.0}, "ground_state": {"method": "r²SCAN", "program": "dft", "energy_above_hull_meV_per_atom": 0, "magnetic_order": "none"}, "notes_on_the_results": {"notes": ["Two bands meet at the conduction bottom.", "The remaining notes are on the crystal's structure and ground state.", "Without spin–orbit coupling, a narrow gap in r²SCAN of a compound of Sb, Te, Hg or Tl can be too wide as well as too narrow."]}, "run_times": {"this_property": ["r²SCAN single point with band energies, 2 runs (11 atoms, 5×5×5 k-mesh): 16 s (bands at 1 k-point) and 39 s (bands at 30 k-points) on 4 vCPUs.", "r²SCAN single point with band energies, 5 runs (11 atoms, 5×5×5 k-mesh): from 26 s (bands at 246 k-points) to 33 s (bands at 190 k-points) on 16 vCPUs (AMD EPYC), summing to 2.4 min.", "BoltzTraP2, band interpolation and Boltzmann transport (11 atoms, 10 bands, 558 irreducible k-points): 19 s on 4 vCPUs (AMD EPYC).", "Together these used 43 vCPU-minutes."]}}